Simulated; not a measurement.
{"formula": "IrWSe4", "space_group": "Cm", "property": "Bader charges", "method": {"name": "r²SCAN+rVV10, with Bader's analysis of the density", "program": "our DFT code", "known_error": "In our tests on over 100 crystals, our DFT code's and VASP's mean charges of an element differed by 0.01 e in the median, and by about 0.3 e at most, in perchlorates, where our DFT code's match a calculation with all the electrons."}, "notes": ["Sites are numbered by element in the order of the structure's list, and are given only where an element's atoms differ by 0.05 e or more.", "A Bader charge is not an oxidation state: in a salt it's usually smaller, and in an alloy it also counts how the atoms share the space.", "Our own script averages the atoms' charges, and gives any maximum of the density on a bond between two like atoms of a non-metal or metalloid to those atoms.", "The values leave out spin–orbit coupling.", "The remaining notes are on the crystal's structure and ground state.", "Without a U, the gap in r²SCAN+rVV10 of a compound with moments on an open d shell can be several times too narrow.", "With spin–orbit coupling a gap in r²SCAN+rVV10 is usually too narrow, so it needn't be nearer the real one than the gap without.", "The magnetic orders were compared without spin–orbit coupling, which is strong on W, and can change which is lowest.", "r²SCAN+rVV10 can choose the wrong magnetic order, or give one to a crystal that really has none."], "values": {"mean_charges_e": {"Ir": 0.14, "W": 1.38, "Se": -0.38}, "charges_of_unlike_sites_e": {"Se1": -0.48, "Se2": -0.29, "Se3": -0.32, "Se4": -0.45}, "mean_basin_volumes_Å3": {"Ir": 16.3, "W": 13.8, "Se": 24.9}}, "structure": {"cell": {"a": 12.803, "b": 3.531, "c": 5.861, "beta": 101.93}, "sites": [["Ir", "2a", 0, 0, 0], ["W", "2a", 0.4957, 0, 0.5969], ["Se", "2a", 0.1033, 0, 0.4168], ["Se", "2a", 0.3962, 0, 0.1508], ["Se", "2a", 0.635, 0, 0.9426], ["Se", "2a", 0.8585, 0, 0.6381]], "relaxed_in": "r²SCAN+rVV10", "starting_structure": "a calculated one from the Alexandria database"}, "ground_state": {"method": "r²SCAN+rVV10", "program": "our DFT code", "energy_above_hull_meV_per_atom": 101, "magnetic_order": "antiferromagnetic"}, "run_times": {"this_property": ["Our DFT code, r²SCAN+rVV10 single point with Bader charges (12 atoms, 180 k-points, spin-polarised): 60 s on 16 vCPUs (AMD EPYC)."]}}